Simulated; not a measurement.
{"formula": "SrCa2YbSb2O", "space_group": "I4mm", "property": "electric field gradients and quadrupole couplings", "method": {"name": "r²SCAN+rVV10", "program": "dft", "known_error": "In our tests on 74 crystals, 83 quadrupole couplings of various elements lay typically 10% from the measured ones, and within 25% four times in five, though small ones can be far off."}, "notes": ["The gradients are for atoms at rest. Vzz is the tensor's principal value of largest size. A coupling is the size of eQVzz/h, for the isotope's tabulated quadrupole moment Q (Stone, IAEA, INDC(NDS)-0833, 2021). A site's number counts its element's sites in the structure's order.", "Spin–orbit coupling is left out, which can move the gradients at and beside Yb and Sb. In our tests it moved some heavy elements' by next to nothing, and Bi's in Bi₂Se₃ by over half.", "The remaining notes are on the crystal's structure and ground state.", "r²SCAN binds trivalent Yb too weakly, by about 0.6 eV for each Yb atom beyond its usual error, and divalent YbCl₂ by 0.4, in our tests against measurement."], "caution": "Some of these results are doubtful; see the notes after them.", "values": {"sites": {"Sr": {"Vzz_1e21_V_per_m2": 1.89, "asymmetry": 0.0, "isotope": "87Sr", "quadrupole_coupling_size_MHz": 14.0, "highest_NQR_line_MHz": 2.33}, "Ca": {"Vzz_1e21_V_per_m2": -4.16, "asymmetry": 0.19, "isotope": "43Ca", "quadrupole_coupling_size_MHz": 4.1, "highest_NQR_line_MHz": 0.876}, "Yb": {"Vzz_1e21_V_per_m2": null}, "Sb1": {"Vzz_1e21_V_per_m2": 3.76, "asymmetry": 0.0, "Vzz_axis": "along c (towards a neighbouring Yb)", "isotope": "121Sb", "quadrupole_coupling_size_MHz": 49.4, "highest_NQR_line_MHz": 14.8}, "Sb2": {"Vzz_1e21_V_per_m2": -5.4, "asymmetry": 0.0, "Vzz_axis": "along c (towards a neighbouring Sr)", "isotope": "121Sb", "quadrupole_coupling_size_MHz": 70.9, "highest_NQR_line_MHz": 21.3}, "O": {"Vzz_1e21_V_per_m2": 1.95, "asymmetry": 0.0, "isotope": "17O", "quadrupole_coupling_size_MHz": 1.21, "highest_NQR_line_MHz": 0.362}}}, "structure": {"cell": {"a": 4.696, "c": 16.609}, "sites": [["Sr", "2a", 0, 0, 0], ["Ca", "4b", 0, 0.5, 0.1738], ["Yb", "2a", 0, 0, 0.3309], ["Sb", "2a", 0, 0, 0.5351], ["Sb", "2a", 0, 0, 0.8074], ["O", "2a", 0, 0, 0.1863]], "relaxed_in": "r²SCAN+rVV10", "starting_structure": "a calculated one from the Open Quantum Materials Database"}, "ground_state": {"method": "r²SCAN+rVV10", "program": "dft", "energy_above_hull_meV_per_atom": 26, "magnetic_order": "none"}, "notes_on_the_results": {"notes": ["In 10²¹ V/m², Vzz comes out as −12.3 (asymmetry 0.00) at Yb. That isn't given as a value, since the f shell may be partly filled, and this calculation can't be relied on for which of its orbitals are filled.", "By Löwdin's projections, Sb1's p orbital along the axis of Vzz holds 1.37 electrons, and the two across it 1.37 each on average; Sb2's p orbital along the axis of Vzz holds 1.36 electrons, and the two across it 1.34 each on average. These counts move charge from anions to cations, so they compare only between sites with like neighbours, and to about 0.03 electron. In our tests an imbalance of under 0.2 electron followed the gradient poorly.", "At Sr, Ca and O, a coarser mesh of k-points may change the gradient by up to a quarter, or by 0.04 × 10²¹ V/m² where it is small.", "The remaining notes are on the crystal's structure and ground state.", "r²SCAN puts ytterbium's filled 4f states too high, which often closes a gap. In that functional the crystal's electrons nearly fill whole bands, so the real one may well be a semiconductor.", "Spin–orbit coupling takes the ground state's density of states at the Fermi level from 0.10 to 0.30 per eV per atom."]}, "run_times": {"this_property": ["r²SCAN+rVV10 single point with electric field gradients, 2 runs (7 atoms): 21 s (1,125 k-points) and 44 s (2,352 k-points) on 16 vCPUs (Intel Xeon).", "r²SCAN+rVV10 single point (7 atoms, 512 k-points): 77 s on 4 vCPUs (Intel Xeon).", "Together these used 22 vCPU-minutes."]}}